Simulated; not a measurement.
{"formula": "KReCl6", "space_group": "F-43m", "property": "Bader charges", "method": {"name": "r²SCAN+rVV10, with Bader's analysis of the density", "program": "our DFT code", "known_error": "In our tests on over 100 crystals, our DFT code's and VASP's mean charges of an element differed by 0.01 e in the median, and by about 0.3 e at most, in perchlorates, where our DFT code's match a calculation with all the electrons."}, "notes": ["A Bader charge is not an oxidation state: in a salt it's usually smaller, and in an alloy it also counts how the atoms share the space.", "Our own script averages the atoms' charges, and gives any maximum of the density on a bond between two like atoms of a non-metal or metalloid to those atoms.", "Electrons between the atoms, as in an electride, count as an atom's unless the density has a maximum there.", "The values leave out spin–orbit coupling.", "The remaining notes are on the crystal's structure and ground state.", "Without a U, r²SCAN+rVV10 can turn an insulating oxide or halide with moments into a metal.", "The magnetic orders were compared without spin–orbit coupling, which is strong on Re, and can change which is lowest.", "r²SCAN+rVV10 can give a metal moments that are too large, or that the real one lacks, and can choose the wrong order."], "caution": "The crystal's structure or ground state is in some doubt; see the notes after the results.", "values": {"mean_charges_e": {"K": 0.89, "Re": 1.99, "Cl": -0.48}, "mean_basin_volumes_Å3": {"K": 20.9, "Re": 12.3, "Cl": 29.3}}, "structure": {"cell": {"a": 9.593}, "sites": [["K", "4a", 0, 0, 0], ["Re", "4c", 0.25, 0.25, 0.25], ["Cl", "24g", 0.0087, 0.25, 0.25]], "relaxed_in": "r²SCAN+rVV10", "starting_structure": "a calculated one, made by putting other elements into a structure from the Materials Project or the Crystallography Open Database and relaxing it with the learned potential PET-OMat"}, "ground_state": {"method": "r²SCAN+rVV10", "program": "our DFT code", "energy_above_hull_meV_per_atom": 27, "magnetic_order": "ferromagnetic"}, "notes_on_the_results": {"notes": ["The basins leave out 5% of the cell, where the density is under 0.001 electrons per bohr³.", "The remaining notes are on the crystal's structure and ground state.", "Another structure of this formula, one from OQMD in space group C2/c, lies 27 meV per atom below the crystal.", "The Re ions lie on a symmetry axis and, by a rough count from the net moment, may have their d level partly filled. Uniform strains that split it led to no clearly lower state, but no run started from a Jahn–Teller distortion that alternates from ion to ion. So r²SCAN+rVV10 could have missed a gap that needs such a distortion, or an order of the orbitals or charges."]}, "run_times": {"this_property": ["Our DFT code, r²SCAN+rVV10 single point with Bader charges (8 atoms, 8×8×8 k-mesh, spin-polarised): 83 s on 4 vCPUs (Intel Xeon)."]}}